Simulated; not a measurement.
{"formula": "Na2LaPuO6", "space_group": "P2_1/c", "property": "relaxed structure and formation energy", "method": {"name": "r²SCAN", "program": "dft", "known_error": "On compounds of Pa to Cm in our tests, with or without rVV10, it missed over 50 measured formation enthalpies by 0.07 to 0.08 eV per atom and 147 volumes by 2.2% on average."}, "notes": ["A learned potential took the relaxation's first steps, and DFT finished it. No distortion of lower symmetry was looked for, except any that an order of spins or orbitals brings, so the crystal may be unstable against one.", "The values with spin–orbit coupling rest on a further run, with no atom moved and the spins started along c. All the others leave it out. With Pa to Cm we haven't tested the coupling's effect on the formation energy against measurement, and it can differ much between functionals and between programs.", "The hull is built from a list of measured and predicted phases of these elements, in the same method. Most of those were relaxed by a learned potential and then loosely by DFT, which in a few left the potential's cell as it was.", "In our tests the cohesive energies of Th to Cm missed by up to 1 eV per atom.", "The density takes Pu's mass number as 244.", "A label such as O1 counts that element's sites, in the structure's order.", "The formation energy is relative to bcc Na, double hcp La, distorted δ-Pu (not its usual form, antiferromagnetic in r²SCAN, unlike the real metal) and O₂ molecules.", "Our list of phases has no other structure of this formula, so none was compared.", "A partly filled 5f shell has several states in r²SCAN, and a calculation can end in one that is up to 0.1 eV per atom above the lowest, with another gap and another ranking of the magnetic orders.", "The moments on plutonium are the spins alone, without the orbital moment, which opposes the spin and is usually as large or larger. The real moments on plutonium, and their order, may be quite different, or they may vanish.", "Plutonium has no stable isotope, so this crystal is radioactive.", "Its gap is called direct or indirect in the zone of the magnetic cell, which is twice as large as the crystal's primitive cell and folds its bands. r²SCAN puts the filled 5f levels of plutonium too high and the empty ones too low, so the real gap may be much wider than r²SCAN's, as it was by 1.5 to 2 eV in our tests of three dioxides.", "With spin–orbit coupling a gap in r²SCAN is usually too narrow, so it needn't be nearer the real one than the gap without.", "r²SCAN can choose the wrong magnetic order, or give one to a crystal that really has none."], "caution": "Some of these results are doubtful; see the notes after them.", "values": {"formation_energy_eV_per_atom": -2.638, "energy_above_hull_meV_per_atom": 33, "cohesive_energy_eV_per_atom": 5.27, "band_gap_eV": 2.14, "gap_is_direct": true, "least_direct_gap_eV": 2.14, "density_g_per_cm3": 6.05, "volume_Å3_per_atom": 14.42, "magnetic_order": "antiferromagnetic", "kind_of_order_is_decided_in_this_method": true, "net_moment_μB_per_formula_unit": 0.0, "formation_energy_with_spin_orbit_eV_per_atom": -2.704, "band_gap_with_spin_orbit_eV": 1.59, "dimensions_of_bonding": 3, "is_polar": false, "nearest_neighbours_Å": {"Pu–O": 1.99, "La–O": 2.36, "Na–O": 2.37}, "neighbours": {"Na": "8 O at 2.37 to 3.11 Å [1 more O at 3.54 Å]", "La": "6 O (2 at 2.36, 2 at 2.41 and 2 at 2.43 Å) [LaO₆ octahedron, angles 84 to 96°]", "Pu": "6 O (2 at 1.99 and 4 at 2.01 Å) [PuO₆ octahedron]", "O1": "1 Pu at 2.01 Å, 2 Na at 2.37 and 2.49 Å and 1 La at 2.41 Å", "O2": "1 Pu at 1.99 Å, 1 La at 2.36 Å and 3 Na (1 at 2.37, 1 at 2.81 and 1 at 2.96 Å)", "O3": "1 Pu at 2.01 Å, 3 Na (1 at 2.40, 1 at 2.77 and 1 at 3.11 Å) and 1 La at 2.43 Å"}, "shortest_distances_of_other_pairs_Å": {"Na–La": 3.4, "Na–Pu": 3.49}, "lowest_mixture_of_other_formulas": [{"formula": "La3PuO8", "space_group": "Cmcm", "share_of_atoms": 0.4, "formation_energy_eV_per_atom": -3.314, "structure_is_by_analogy": true}, {"formula": "Na2PuO4", "space_group": "Pbam", "share_of_atoms": 0.311, "formation_energy_eV_per_atom": -2.465, "structure_is_by_analogy": true}, {"formula": "Na5PuO6", "space_group": "C2/m", "share_of_atoms": 0.267, "formation_energy_eV_per_atom": -2.166, "structure_is_by_analogy": true}, {"formula": "O2", "space_group": "C2/m", "share_of_atoms": 0.022, "formation_energy_eV_per_atom": -0.028, "structure_is_from": "the Materials Project"}], "energy_above_that_mixture_meV_per_atom": 33}, "structure": {"cell": {"a": 5.765, "b": 6, "c": 10.139, "beta": 124.68}, "sites": [["Na", "4e", 0.2467, 0.0428, 0.7405], ["La", "2a", 0, 0, 0], ["Pu", "2d", 0.5, 0, 0.5], ["O", "4e", 0.1646, 0.0614, 0.2752], ["O", "4e", 0.2582, 0.6688, 0.0473], ["O", "4e", 0.4103, 0.221, 0.0717]], "relaxed_in": "r²SCAN", "before_relaxation": {"source": "a calculated one from the Alexandria database", "space_group": "P2_1/c", "cell": {"a": 5.845, "b": 6.046, "c": 10.256, "beta": 124.7}, "sites": [["Na", "4e", 0.2486, 0.0388, 0.7431], ["La", "2a", 0, 0, 0], ["Pu", "2d", 0.5, 0, 0.5], ["O", "4e", 0.1686, 0.0525, 0.2737], ["O", "4e", 0.2608, 0.6727, 0.0472], ["O", "4e", 0.3999, 0.2206, 0.0653]]}}, "notes_on_the_results": {"notes": ["Through its 8 O, Na shares faces with 1 La and 1 Pu, edges with 4 Na, 2 La and 2 Pu, and corners with 6 Na, 1 La and 1 Pu. Through its 6 O, La shares faces with 2 Na, edges with 4 Na, and corners with 2 Na and 6 Pu. Through its 6 O, Pu shares faces with 2 Na, edges with 4 Na, and corners with 2 Na and 6 La.", "Its band edges weren't searched for again with spin–orbit coupling, so its gap with that may be too wide."]}, "run_times": {"relaxation_and_ground_state": ["The learned potential PET-OMat, first guess at the structure, which DFT may not use (20 atoms): 8 s on 4 vCPUs (AMD EPYC).", "r²SCAN single point, 7 runs (20 atoms): from 9 s (24 k-points, light settings) to 43 s (36 k-points, spin-polarised) on 4 vCPUs, summing to 3.0 min.", "r²SCAN single point, 17 runs (spin-polarised): from 13 s (40 atoms, 12 k-points, light settings) to 93 s (40 atoms, 80 k-points) on 16 vCPUs, summing to 10 min.", "r²SCAN relaxation (20 atoms, 36 k-points, spin-polarised, 10 steps): 61 s on 16 vCPUs (Intel Xeon).", "r²SCAN single point with band energies, 3 runs (40 atoms, spin-polarised): from 34 s (12 k-points, bands at 11 k-points) to 3.1 min (80 k-points, bands at 57 k-points) on 16 vCPUs (Intel Xeon), summing to 5.6 min.", "r²SCAN+SOC single point with band energies (40 atoms, 12 k-points, bands at 11 k-points): 6.9 min on 16 vCPUs (Intel Xeon).", "Together these used 6.6 vCPU-hours."]}}